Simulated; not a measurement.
{"formula": "CuAu4Zn4", "space_group": "I4/mmm", "property": "Mössbauer parameters", "of": {"nucleus": "197Au"}, "method": {"name": "r²SCAN", "program": "dft", "known_error": "Those of linear gold(I) were 11 to 38% too small, and those of square-planar gold(III) up to 1.9 mm/s off, most of all where the measured one is near zero."}, "notes": ["Spin–orbit coupling is left out, which can move the gradients at and beside Au. In our tests it moved some heavy elements' by next to nothing, and Bi's in Bi₂Se₃ by over half."], "structure": {"cell": {"a": 8.442, "c": 3.852}, "sites": [["Cu", "2a", 0, 0, 0], ["Au", "8i", 0.3152, 0, 0], ["Zn", "8h", 0.3381, 0.3381, 0]], "relaxed_in": "r²SCAN", "starting_structure": "a calculated one from the Alexandria database"}, "values": {"sites": {"Au": {"isomer_shift_mm_per_s": null, "quadrupole_splitting_mm_per_s": -0.47, "Vzz_1e21_V_per_m2": -4.31, "asymmetry": 0.44, "Vzz_axis": "at right angles to c (towards a neighbouring Cu)"}}}, "ground_state": {"method": "r²SCAN", "program": "dft", "energy_above_hull_meV_per_atom": 39, "magnetic_order": "none"}, "notes_on_the_results": {"notes": ["The parameters are for atoms at rest. Velocities are for the γ ray of 77.3 keV. The splitting has the sign of eQVzz, for the ground level's tabulated quadrupole moment Q of +547 mb (Stone, IAEA, INDC(NDS)-0833, 2021).", "At Au the isomer shift comes out as +1.73 mm/s.", "By Löwdin's projections in the DFT code, Au's d orbitals hold 9.78 electrons, and dxy + dx²−y² − (dxz + dyz)/2 − dz² is −0.01, with z along the axis of Vzz. These counts move charge from anions to cations, so they compare only between sites with like neighbours, and to about 0.03 electron. A positive imbalance makes Vzz more positive, but uneven p orbitals, which aren't counted, often outweigh it.", "The isomer shift is against a source in Pt, from the density at the nucleus by a straight line that is fitted to the measured shifts of 12 sites. It misses those by nearly a fifth of their range, so the shift isn't given as a value."]}, "run_times": {"this_property": ["r²SCAN single point with electric field gradients (9 atoms, 3,000 k-points): 63 s on 4 vCPUs (Intel Xeon).", "r²SCAN single point with electric field gradients on a coarser k-mesh as a check (9 atoms, 1,440 k-points): 57 s on 4 vCPUs (Intel Xeon).", "r²SCAN single point (9 atoms, 648 k-points): 38 s on 4 vCPUs (Intel Xeon).", "Together these used 11 vCPU-minutes."]}}